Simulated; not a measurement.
{"formula": "CaSeO4", "space_group": "I4_1/a", "property": "point defect", "of": {"defect": "interstitial O"}, "method": {"name": "DD-RSH-CAM supercell at one k-point, with the atoms held where r²SCAN left them after a search in PBEsol, and corrected for its size", "program": "VASP 6.6.1, with our DFT code for the band gap and the permittivities, and pydefect 0.10.1 for the correction"}, "notes": ["Charges from +4 to −2 were calculated, in a supercell of 60 atoms whose images lie 9.9 Å apart. There, at one mean-value k-point, away from Γ, VASP relaxed 25 defect structures with PBEsol, and then, with r²SCAN, the best at each charge that the defect held. A relaxation stops, often at its first step in the second functional, once it is predicted to gain under 4 meV more in the first or 8 meV in the second, and that gain is counted. One that runs out of steps may have up to 50 meV left. The size correction (after Kumagai and Oba) uses a static permittivity of 8.7 to 10.1 by axis.", "Each charge's spin was chosen at a k-point that splits degenerate levels, and in PBEsol unless another came close there, so a higher one may be the true one. Only its likeliest places were calculated, so a lower one may have been missed. Only the nearest neighbours are listed, so longer bonds may be left out.", "The remaining notes are on the crystal's structure and ground state.", "The gap in r²SCAN is typically 20 to 30% too narrow, by our tests."], "caution": "Some of these results are doubtful; see the notes after them.", "structure": {"origin_choice": 2, "cell": {"a": 5.055, "c": 11.631}, "sites": [["Ca", "4a", 0, 0.25, 0.125], ["Se", "4b", 0, 0.25, 0.625], ["O", "16f", 0.1319, 0.009, 0.7014]], "relaxed_in": "r²SCAN", "starting_structure": "a calculated one from the Materials Project"}, "values": {"host_band_gap_eV": 8.12, "stable_charges": null, "transition_levels": [{"charges": "+2/+1", "above_valence_band_eV": 3.12, "below_conduction_band_eV": 5.0}, {"charges": "+1/0", "above_valence_band_eV": 3.24, "below_conduction_band_eV": 4.88}, {"charges": "0/-2", "above_valence_band_eV": 5.54, "below_conduction_band_eV": 2.58}]}, "ground_state": {"method": "r²SCAN", "program": "our DFT code", "energy_above_hull_meV_per_atom": 0, "magnetic_order": "none"}, "notes_on_the_results": {"notes": ["VASP then ran DD-RSH-CAM on seven of the defect's structures and on the perfect cell, with the atoms held. Those are the states that were stable in r²SCAN or might become so, and the hybrid hasn't tested any other charge. The valence-band top is the perfect cell's highest level, moved by r²SCAN's step from its k-point to the true top, and the gap of 8.1 eV is DD-RSH-CAM's by our DFT code. DD-RSH-CAM's share of exact exchange falls from 100% at short range to 32% at long range, which is the inverse of the crystal's electronic permittivity, and is half way between at 0.3 Å.", "The study in r²SCAN has these doubts. A separate search, for the crystal's doping limits, found this defect lower, with a formation energy at the valence-band top of 15.84 eV at a charge of −3. So which charges are stable isn't settled, nor is any level or energy that this undercuts. The hybrid ran only on its structures, so a level beside a charge of −3 isn't settled here either.", "A charge of +3 isn't counted, since its last carriers may belong to the host, and stay near the defect only in so small a cell. But it may be a real state of the defect.", "As the Fermi level rises through the gap, the defect's charge seems to go from +3 to +2, then +1, then 0, then −2. (+3/+2) isn't settled, and came out 0.69 eV above the valence-band top and 7.43 eV below the conduction-band bottom. (+2/+1) lies 3.12 eV above the valence-band top and 5.00 eV below the conduction-band bottom. (+1/0) lies 3.24 eV above the valence-band top and 4.88 eV below the conduction-band bottom. (0/−2) lies 5.54 eV above the valence-band top and 2.58 eV below the conduction-band bottom. It takes more than one electron at once (negative U), and there the charge −1 lies 0.10 eV higher.", "Counting from the valence-band top, the study from r²SCAN's energies, in HSE06's gap of 5.8 eV, has (+2/+1) at 1.38 eV; (+1/0) at 1.80 eV; (0/−2) at 3.70 eV. That puts (+2/+1) 4.40 eV, (+1/0) 3.98 eV and (0/−2) 2.07 eV below HSE06's conduction-band bottom.", "At a charge of −2, it has 2 Se at 1.82 to 2.12 Å and 2 Ca at 2.42 to 2.62 Å, and 2 O atoms have moved 0.7 to 0.8 Å away from it. At a charge of 0, it has 1 O at 1.48 Å. At a charge of +1, with one unpaired electron and 93% of the atoms' spin on two O, it has 1 O at 1.32 Å. At a charge of +2, with two unpaired electrons and 94% of the atoms' spin on two O, it has 1 O at 1.23 Å, and one Se atom has moved 1.1 Å away from it. At a charge of +3, with one unpaired electron and 90% of the atoms' spin on three O, it has 1 O at 1.22 Å, and one Se atom has moved 1.1 Å away from it.", "At a charge of +3, DD-RSH-CAM leaves a force of 4.3 eV/Å, net of any in the perfect cell, on an atom, so that state might gain up to some tenths of an eV by relaxing.", "The charge +1 is stable by only 0.06 eV, which is within this method's error, so it may not be stable at all. In our tests on nine oxides of Zn, Cd or main-group metals, DD-RSH-CAM's gap was always wider than the measured one, by 0.7 eV on average. So this gap may be too wide, and levels may lie nearer one edge or both than is given.", "Another form of this crystal is 1 meV per atom lower, so this one may be unstable to a distortion that this supercell can't hold."], "on_the_method": {"known_error": "This sort of defect wasn't checked systematically, but donors' levels deeper than 0.1 eV were 0.4 eV from measured ones on average, and anion vacancies' 0.2 eV."}}, "run_times": {"this_property": ["Our DFT code, r²SCAN DFPT permittivity and Born charges with their ground state (12 atoms, 75 k-points, further k-points of its own for the field's response): 11 s on 16 vCPUs (AMD EPYC).", "Our DFT code, RPA@r²SCAN dielectric matrix at one q-point with its ground state (12 atoms, 9 k-points, 1,334 empty bands, 150 eV screening cutoff): 17 s on 16 vCPUs (AMD EPYC).", "Our DFT code, DD-RSH-CAM single point (12 atoms, 32 k-points): 17 s on 16 vCPUs (AMD EPYC).", "Our DFT code, DD-RSH-CAM's screened stand-in single point with band energies (12 atoms, 32 k-points, bands at 1 k-point): 24 s on 16 vCPUs (AMD EPYC).", "Our DFT code, r²SCAN single point (12 atoms, 75 k-points): 6 s on 4 vCPUs (AMD EPYC).", "Our DFT code, HSE06 single point with band energies (12 atoms, 32 k-points, bands at 1 k-point): 21 s on 16 vCPUs (AMD EPYC).", "Our DFT code, r²SCAN single point with band energies (12 atoms, 128 k-points, bands at 4 k-points): 9 s on 4 vCPUs (AMD EPYC).", "Our DFT code, r²SCAN DFPT Γ-point phonons, permittivity and Born charges with their ground state (12 atoms, 75 k-points, further k-points of its own for the field's response): 24 s on 16 vCPUs (Intel Xeon).", "pydefect, finite-size charge corrections, 32 runs: 1 to 3 s each on 4 vCPUs, summing to 69 s.", "Its runs, timed or not, include those on the perfect crystal, and the semilocal search for the defect's structures."]}}